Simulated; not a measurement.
{"formula": "Sr2NiPd4Ge3", "space_group": "P-4m2", "property": "magnetic ground state among collinear orders", "method": {"name": "r²SCAN", "program": "dft", "known_error": "On metals of V to Ni other than oxides and halides in our tests, it told rightly whether a magnet has a net moment or is an antiferromagnet in 82 of 96, made strong magnets' net moments 14% too large on average, and gave moments to 13 of 22 that have no magnetic order. Its competing phases and elements may have used any of our builds. Put on one zero, their energies agreed within 0.13 meV per atom in nine of ten, but about one magnetic run in fifty ended in another state."}, "notes": ["The moments are spins alone, and a site's is that within a sphere whose radius is about 0.4 of its atom's shortest bond.", "A label such as Pd3 counts that element's sites, in the structure's order.", "Plain r²SCAN's moments in the antiferromagnetic metals that we tested were about right where the measured ones are large, but 1 to 2 μB too high where those are about 2 μB or less. Plain r²SCAN also gives moments, small or large, to many metals that have no magnetic order."], "caution": "Some of these results are doubtful; see the notes after them.", "structure": {"cell": {"a": 4.342, "c": 10.202}, "sites": [["Sr", "2g", 0, 0.5, 0.243], ["Ni", "1a", 0, 0, 0], ["Pd", "1c", 0.5, 0.5, 0.5], ["Pd", "1d", 0, 0, 0.5], ["Pd", "2g", 0, 0.5, 0.8735], ["Ge", "1b", 0.5, 0.5, 0], ["Ge", "2g", 0, 0.5, 0.6269]], "relaxed_in": "r²SCAN", "starting_structure": "a calculated one from the Alexandria database"}, "values": {"magnetic_order": "antiferromagnetic", "kind_of_order_is_decided_in_this_method": true, "net_moment_μB_per_formula_unit": 0.0, "site_moments_μB": {"Ni": [0.62, -0.62], "Pd3": [0.06, -0.06, 0.0]}, "list_of_orders": [{"order": "the ground state's order (spins opposed in half of the Ni–Ni pairs at 4.34 Å and all at 10.22 Å)", "energy_meV_per_magnetic_atom": -5.6}, {"order": "spins opposed in none of the Ni–Ni pairs at 4.34 Å and all at 10.22 Å", "energy_meV_per_magnetic_atom": -1.9}, {"order": "parallel spins", "energy_meV_per_magnetic_atom": 0}, {"order": "spins opposed in half of the Ni–Ni pairs at 4.34 Å and half at 10.22 Å", "energy_meV_per_magnetic_atom": 0.8}, {"order": "spins opposed in all of the Ni–Ni pairs at 4.34 Å and none at 10.22 Å (0.4 μB on Ni)", "energy_meV_per_magnetic_atom": 9.1}]}, "ground_state": {"method": "r²SCAN", "program": "dft", "energy_above_hull_meV_per_atom": 77}, "notes_on_the_results": {"notes": ["By their coarse meshes of k-points, the list's energies can be several meV off.", "Spins are opposed in half of the Ni–Ni pairs at 4.34 Å and in all at 6.14 Å. The spins form alternating (101) layers, 4.0 Å apart.", "This is the lowest state found from eight collinear starts. The list's distances and energies, per Ni, are from rougher runs with fewer k-points, on the structure relaxed from parallel spins. With the two compared states relaxed and with the full k-points, this state lies 11.0 meV per Ni below parallel spins. The list leaves out further states, from +6.6 up.", "In its magnetic order, a distortion shifts atoms by up to 0.02 Å, which is averaged out in the structure that is given."]}}